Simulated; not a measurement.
{"formula": "Rb2TlPaTe4", "space_group": "P2/m", "property": "effective masses", "method": {"name": "r²SCAN+rVV10 without spin–orbit coupling or phonons, as the bare bands' conductivity masses, averaged over each edge's carriers at 300 K", "program": "The DFT code and BoltzTraP2 26.3.1"}, "notes": ["A carrier's mass is the harmonic mean over directions.", "The distance to the next band is the least at one k-point, among the states within 0.1 eV of the edge.", "Values are capped at 50 mₑ. A heavier mass is only rough, and the interpolation's noise can make it far too light.", "In reality an actinide's 5f bands are much changed by spin–orbit coupling and by correlation, which are left out, so the figures for any edge that is made of them are only a rough guide.", "Coordinates of k are in the reciprocal axes of the conventional cell.", "The remaining notes are on the crystal's structure and ground state.", "Few compounds of Pa have been made, so a missing competing phase is likelier than usual.", "The ground state's two gaps alone don't show whether spin–orbit coupling has inverted the bands.", "Without spin–orbit coupling, a narrow gap in r²SCAN+rVV10 of a compound of Sb, Te, Hg or Tl can be too wide as well as too narrow.", "With spin–orbit coupling a gap in r²SCAN+rVV10 is usually too narrow, unless the bands are inverted, so it needn't be nearer the real one than the gap without."], "caution": "Some of these results are doubtful; see the notes after them.", "values": {"electron_mass_mₑ": 9.7, "electron_masses_by_direction_mₑ": {"along b": 3.4, "at 8° from the normal to the bc plane": "over 50", "at 8° from c": "over 50"}, "electron_density_of_states_mass_mₑ": 15, "effective_density_of_conduction_states_at_300_K_per_cm3": 1.5e+21, "conduction_bottom_at": "zone-boundary point k = (0.5, 0.5, −0.5)", "distance_to_the_next_conduction_band_eV": 0.0, "hole_mass_mₑ": 0.76, "hole_masses_by_direction_mₑ": {"at 8° from the normal to the bc plane": 0.43, "along b": 0.77, "at 8° from c": 3.3}, "hole_density_of_states_mass_mₑ": 0.93, "effective_density_of_valence_states_at_300_K_per_cm3": 2.2e+19, "valence_top_at": "zone-boundary point k = (0.5, 0, 0)", "distance_to_the_next_valence_band_eV": 0.43}, "structure": {"cell": {"a": 8.384, "b": 4.613, "c": 8.562, "beta": 106.89}, "sites": [["Rb", "1a", 0, 0, 0], ["Rb", "1e", 0.5, 0.5, 0], ["Tl", "1f", 0, 0.5, 0.5], ["Pa", "1g", 0.5, 0, 0.5], ["Te", "2m", 0.2735, 0, 0.7039], ["Te", "2n", 0.2911, 0.5, 0.3025]], "relaxed_in": "r²SCAN+rVV10", "starting_structure": "a calculated one from the Alexandria database"}, "ground_state": {"method": "r²SCAN+rVV10", "program": "dft", "energy_above_hull_meV_per_atom": 1, "magnetic_order": "none"}, "notes_on_the_results": {"notes": ["Electrons, whose edge lies at the zone-boundary point k = (0.5, 0.5, −0.5): 3.38 mₑ along b, 100 at 8° from the normal to the bc plane and 330 at 8° from c, with a harmonic mean of 9.72. Their density-of-states mass, with all bands and valleys, is 15.4 mₑ. At the edge's own wavevector, the next band lies 0.03 eV higher. Among the states within 0.1 eV of the edge, that vertical distance falls to zero.", "HSE06 puts the conduction bottom at zone-boundary point k = (0.5, 0.5, 0), so the electrons' masses may differ from these."], "on_the_method": {"known_error": "We have no test on bands as narrow as its electrons', whose masses depend strongly on the functional, and whose real carriers often hop as small polarons."}}, "run_times": {"this_property": ["r²SCAN+rVV10 single point with band energies, 6 runs (8 atoms, 72 k-points): from 6 s (bands at 52 k-points) to 29 s (bands at 320 k-points) on 16 vCPUs, summing to 89 s.", "BoltzTraP2, band interpolation and Boltzmann transport (8 atoms, 6 bands, 657 irreducible k-points): 23 s on 4 vCPUs (AMD EPYC).", "Together these used 25 vCPU-minutes."]}}